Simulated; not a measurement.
{"material": "amorphous SiO₂/largely crystalline HfO₂ with an oxide layer of 75% Po and 25% In", "family": "dipole layers between amorphous silica and largely crystalline hafnia", "design": {"dopant": "Po", "codopant": "In", "share": 25}, "added_cations_1e14_per_cm2": {"In": 1.81, "Po": 5.44}, "method": "Learned potentials made this structure. NEP89 quenched the two films, and PET-MAD relaxed them, and then, with every mass set to 25 u, melted the middle of the stack at 5000 K, held it at 3200 K for 4.5 ps, cooled it to 1400 K in 9 ps and then to 100 K, and relaxed it. r²SCAN at 500 eV (PAW, Γ point, dipole correction) then relaxed it for up to 12 steps, towards 0.12 eV/Å. Atoms tagged 0 stayed where the potentials put them, and those tagged 2 moved as one body. The undoped stacks' and crystalline oxides' values were calculated beforehand in the DFT code, with the same PAW files. A threshold shift is the vacuum step of a blank, which is the same stack with a layer of HfO₂, less this stack's.", "check_against_measurements": "This method missed its check: for six elements, differences between mean shifts were 0.32 V off, where 0.25 was allowed and predicting no change gives 0.44. That supports a large change's direction, and not its size. The other quantities are unchecked. No measured shift was compared for In. No measured shift was compared for Po.", "limits": "There is no silicon channel, gate metal or fixed charge, and the layer was put at the interface by hand. The potentials have no explicit long-range electrostatics. PET-MAD's energies favour large dipoles more than r²SCAN's do, so it probably exaggerates differences between layers. The slab's free faces can set its gap. The melt's height is fixed by an assumed volume for each oxide, which the added thickness mostly repeats.", "note": "This is one small glass. Its step scatters from glass to glass by 0.6 to 1.2 V, depending on the layer, so only the mean of many is a prediction. A state's shares are as the DFT code divides it among the atoms, and another division would give other shares.", "zero_of_the_shifts": "The blank only adds HfO₂ to HfO₂, which should shift nothing, yet its vacuum step lies 0.26 ± 0.05 V from that of the stack with no layer, for an unknown cause. So the zero of these shifts is unsure by about that much, and those from the blank were mostly more negative than the measured ones.", "threshold_shift_of_all_cells_V": {"mean": -0.716, "standard_error": 0.068, "cells": 125, "mean_from_the_stack_with_no_layer": -0.455}, "r2SCAN": {"vacuum_step_hafnia_less_silica_eV": -0.439, "slab_gap_eV": 2.66, "highest_filled_state_shares": {"Si": 0.0, "O": 0.95, "Hf": 0.05, "Po": 0.0, "In": 0.0}, "lowest_empty_state_shares": {"Si": 0.0, "O": 0.5, "Hf": 0.03, "Po": 0.46, "In": 0.01}, "threshold_shift_V": -1.162, "largest_force_left_eV_per_angstrom": 0.566, "dopants": {"In": {"effective_coordination_number": 5.38, "oxygen_bond_angstrom": 2.147, "share_of_its_oxygens_on_Si": 0.18, "share_of_its_oxygens_on_Hf": 0.55}, "Po": {"effective_coordination_number": 3.06, "oxygen_bond_angstrom": 2.033, "share_of_its_oxygens_on_Si": 0.12, "share_of_its_oxygens_on_Hf": 0.56}}, "Si_O_Si_bridges": 45, "oxygens_on_one_Si": 6, "O_O_bonds": 0}, "structure_from_the_learned_potentials": {"cell_angstrom": [10.5, 10.5, 29.0], "elements": "Si Si Si Si O Si O O O O O O O O Si O Si O O O O Si Si O Si O Si Si O Si O Si O O Si O O Si Si O Si O O O Si O Si O O O O O O O O Si O O O Si O O O O O O Si O O O Si O O O O Hf Hf Hf O O Hf O Hf O Hf O O Hf O O Hf Hf O O Hf Hf O O Hf Hf O O O O Hf O O Hf O Hf O O Hf O O O O O O O Hf O O O O Hf Hf O O O O O Hf Hf O O O O O O O O Hf Hf O O O O Po O In Po O Po Po O O O Po O In O O O O Po O", "tags": "10110101010010101001100110010000001010010001110011011111001011010101111012222222211112211112212111111122111221212121221211121121221112221212222211111111111111111111111", "positions_angstrom": [[5.631, 1.158, 10.79], [0.029, 0.477, 6.064], [2.574, 2.305, 12.668], [2.07, 2.403, 9.723], [0.359, 4.674, 5.425], [9.712, 2.705, 10.648], [9.82, 3.483, 7.447], [8.313, 9.939, 9.402], [0.684, 6.24, 7.635], [7.126, 0.696, 11.308], [0.181, 1.954, 5.413], [3.672, 9.9, 7.716], [10.194, 7.343, 10.156], [10.15, 7.222, 5.436], [4.652, 3.772, 9.363], [7.643, 7.976, 5.514], [10.319, 6.153, 8.987], [6.54, 6.491, 7.312], [8.519, 3.264, 5.144], [5.289, 0.113, 9.583], [9.904, 4.183, 14.467], [5.299, 6.483, 8.324], [2.772, 0.63, 7.115], [3.751, 3.455, 12.999], [7.792, 9.731, 10.93], [7.267, 3.893, 7.366], [9.726, 9.904, 8.585], [0.722, 6.487, 11.168], [4.418, 3.445, 7.816], [9.18, 8.419, 5.941], [9.658, 9.838, 5.265], [4.358, 3.107, 6.245], [4.987, 6.878, 5.233], [2.139, 1.494, 8.343], [10.488, 4.242, 12.978], [1.559, 10.446, 6.273], [2.613, 1.224, 13.873], [0.732, 6.16, 6.005], [6.57, 6.749, 5.724], [5.11, 7.973, 8.97], [3.713, 6.039, 5.896], [9.44, 8.628, 7.56], [3.912, 6.239, 7.5], [5.56, 2.679, 10.156], [4.333, 9.402, 9.107], [2.037, 7.329, 11.527], [8.556, 4.02, 8.321], [9.779, 0.637, 7.509], [4.708, 1.048, 12.074], [9.158, 9.439, 11.792], [2.232, 6.563, 5.503], [0.541, 2.864, 9.765], [6.77, 8.507, 11.142], [4.324, 5.427, 20.316], [8.488, 3.049, 9.624], [10.465, 10.252, 11.273], [7.074, 5.351, 5.073], [8.817, 5.601, 8.644], [9.42, 3.749, 11.865], [9.993, 3.36, 5.836], [0.809, 5.318, 10.036], [2.375, 1.673, 11.163], [3.708, 4.437, 5.548], [0.381, 9.981, 9.696], [3.584, 1.677, 6.156], [0.31, 5.827, 12.608], [7.146, 3.866, 5.742], [3.103, 3.666, 9.845], [3.137, 9.249, 10.182], [1.268, 9.764, 12.096], [2.561, 8.877, 11.628], [5.812, 2.971, 5.512], [0.86, 5.437, 20.277], [0.785, 6.687, 23.874], [7.789, 6.686, 23.867], [4.288, 0.068, 22.396], [6.038, 2.732, 23.497], [7.788, 0.07, 22.398], [6.038, 4.203, 22.104], [9.54, 6.731, 21.911], [9.537, 2.732, 23.503], [2.354, 0.07, 17.723], [4.459, 8.703, 17.127], [9.603, 4.435, 17.451], [2.06, 0.692, 15.844], [6.039, 6.73, 21.911], [9.539, 4.203, 22.113], [2.568, 3.047, 18.504], [4.352, 7.399, 18.722], [3.681, 1.713, 19.395], [9.286, 0.301, 16.222], [7.788, 5.318, 22.394], [7.784, 3.88, 23.924], [1.991, 4.962, 15.158], [0.788, 5.32, 22.399], [7.506, 3.418, 17.729], [7.262, 3.61, 15.727], [3.707, 9.933, 15.565], [0.419, 3.786, 16.132], [2.49, 10.357, 19.658], [8.673, 1.564, 17.657], [6.166, 8.708, 13.886], [2.535, 1.483, 21.914], [2.537, 9.456, 22.113], [9.556, 1.459, 19.556], [0.634, 0.247, 20.306], [2.509, 2.758, 16.495], [0.786, 0.07, 22.4], [6.04, 1.48, 21.914], [6.018, 6.325, 19.524], [2.534, 6.734, 21.916], [6.029, 2.434, 18.447], [4.288, 5.318, 22.395], [0.245, 1.84, 15.865], [4.29, 6.685, 23.869], [4.061, 6.13, 14.067], [9.537, 9.454, 22.108], [4.289, 3.877, 23.922], [4.327, 10.058, 20.379], [6.039, 9.452, 22.107], [5.727, 0.807, 19.473], [7.798, 0.275, 20.134], [6.963, 8.071, 19.007], [0.787, 1.437, 23.874], [2.633, 7.661, 16.536], [9.605, 5.091, 19.425], [2.538, 2.732, 23.5], [9.671, 9.715, 18.197], [7.786, 9.128, 23.924], [0.785, 9.13, 23.925], [5.446, 10.179, 17.92], [9.71, 7.004, 18.551], [2.689, 6.456, 19.658], [2.537, 7.982, 23.501], [4.288, 9.127, 23.923], [0.788, 3.88, 23.927], [8.646, 3.255, 19.591], [7.788, 1.437, 23.873], [2.504, 5.006, 18.286], [4.287, 1.435, 23.868], [2.538, 4.204, 22.11], [9.537, 1.483, 21.917], [6.038, 7.98, 23.497], [9.537, 7.981, 23.497], [6.598, 5.161, 18.072], [7.888, 5.716, 20.295], [5.579, 1.699, 14.724], [7.015, 6.279, 13.413], [8.777, 8.509, 19.677], [5.702, 7.497, 16.233], [0.658, 8.255, 17.439], [3.961, 4.271, 14.865], [8.448, 1.089, 14.569], [7.447, 7.477, 15.27], [1.876, 7.089, 14.748], [5.328, 5.282, 9.46], [0.195, 6.866, 15.839], [0.569, 9.79, 15.825], [5.595, 7.349, 12.455], [1.257, 3.269, 12.852], [4.694, 10.493, 13.849], [3.702, 8.862, 12.767], [8.048, 9.281, 15.895], [1.879, 8.33, 19.231], [9.923, 1.277, 11.381], [7.25, 2.558, 14.031], [0.728, 2.569, 18.858]]}, "structure_after_r2SCAN": {"cell_angstrom": [10.5, 10.5, 29.0], "elements": "Si Si Si Si O Si O O O O O O O O Si O Si O O O O Si Si O Si O Si Si O Si O Si O O Si O O Si Si O Si O O O Si O Si O O O O O O O O Si O O O Si O O O O O O Si O O O Si O O O O Hf Hf Hf O O Hf O Hf O Hf O O Hf O O Hf Hf O O Hf Hf O O Hf Hf O O O O Hf O O Hf O Hf O O Hf O O O O O O O Hf O O O O Hf Hf O O O O O Hf Hf O O O O O O O O Hf Hf O O O O Po O In Po O Po Po O O O Po O In O O O O Po O", "tags": "10110101010010101001100110010000001010010001110011011111001011010101111012222222211112211112212111111122111221212121221211121121221112221212222211111111111111111111111", "positions_angstrom": [[5.653, 1.169, 10.714], [0.029, 0.477, 6.064], [2.541, 2.503, 12.595], [2.054, 2.446, 9.694], [0.359, 4.674, 5.425], [9.723, 2.77, 10.655], [9.82, 3.483, 7.447], [8.333, 9.98, 9.407], [0.684, 6.24, 7.635], [7.126, 0.722, 11.305], [0.181, 1.954, 5.413], [3.672, 9.9, 7.716], [10.161, 7.394, 10.114], [10.15, 7.222, 5.436], [4.654, 3.79, 9.353], [7.643, 7.976, 5.514], [10.312, 6.173, 8.984], [6.54, 6.491, 7.312], [8.519, 3.264, 5.144], [5.365, 0.118, 9.501], [9.912, 4.262, 14.479], [5.299, 6.483, 8.324], [2.772, 0.63, 7.115], [3.745, 3.627, 12.857], [7.838, 9.773, 10.943], [7.267, 3.893, 7.366], [9.726, 9.904, 8.585], [0.684, 6.57, 11.154], [4.418, 3.445, 7.816], [9.18, 8.419, 5.941], [9.658, 9.838, 5.265], [4.358, 3.107, 6.245], [4.987, 6.878, 5.233], [2.139, 1.494, 8.343], [10.442, 4.376, 12.978], [1.559, 10.446, 6.273], [2.559, 1.501, 13.852], [0.732, 6.16, 6.005], [6.57, 6.749, 5.724], [5.121, 7.977, 8.957], [3.713, 6.039, 5.896], [9.44, 8.628, 7.56], [3.912, 6.239, 7.5], [5.586, 2.701, 10.114], [4.369, 9.413, 9.093], [2.01, 7.392, 11.511], [8.556, 4.02, 8.321], [9.779, 0.637, 7.509], [4.638, 1.049, 11.919], [9.21, 9.518, 11.804], [2.232, 6.563, 5.503], [0.527, 2.931, 9.73], [6.863, 8.509, 11.121], [4.371, 5.785, 20.069], [8.48, 3.073, 9.636], [10.512, 10.322, 11.266], [7.074, 5.351, 5.073], [8.817, 5.601, 8.644], [9.38, 3.81, 11.871], [9.993, 3.36, 5.836], [0.802, 5.372, 10.052], [2.322, 1.749, 11.148], [3.708, 4.437, 5.548], [0.394, 10.012, 9.685], [3.584, 1.677, 6.156], [0.197, 5.963, 12.584], [7.146, 3.866, 5.742], [3.099, 3.7, 9.817], [3.204, 9.291, 10.2], [1.321, 9.836, 12.076], [2.604, 8.916, 11.636], [5.812, 2.971, 5.512], [0.912, 5.768, 20.033], [0.839, 7.136, 23.649], [7.842, 7.135, 23.642], [4.342, 0.516, 22.171], [6.091, 3.181, 23.272], [7.842, 0.518, 22.173], [6.091, 4.652, 21.879], [9.594, 7.18, 21.686], [9.591, 3.181, 23.278], [2.629, -0.013, 17.578], [4.495, 9.178, 17.031], [9.523, 4.842, 17.258], [2.144, 0.92, 15.789], [6.093, 7.179, 21.686], [9.592, 4.652, 21.888], [2.581, 3.448, 18.485], [4.354, 7.9, 18.665], [3.627, 1.955, 19.119], [9.307, 0.538, 16.118], [7.842, 5.766, 22.169], [7.838, 4.329, 23.699], [2.048, 5.039, 15.117], [0.842, 5.768, 22.174], [7.487, 3.814, 17.554], [7.068, 3.934, 15.576], [3.786, 10.222, 15.39], [0.469, 3.931, 16.212], [2.548, 10.552, 19.533], [8.637, 1.948, 17.437], [6.238, 9.1, 13.82], [2.588, 1.932, 21.689], [2.59, 9.904, 21.888], [9.546, 1.822, 19.35], [0.756, 0.786, 20.044], [2.582, 2.911, 16.545], [0.84, 0.519, 22.175], [6.093, 1.929, 21.689], [6.057, 6.765, 19.361], [2.588, 7.183, 21.691], [5.998, 2.95, 18.404], [4.342, 5.767, 22.17], [0.306, 2.024, 15.795], [4.343, 7.133, 23.644], [4.348, 6.124, 14.132], [9.59, 9.903, 21.883], [4.342, 4.326, 23.697], [4.426, 10.439, 20.166], [6.092, 9.901, 21.882], [5.766, 1.214, 19.268], [7.843, 0.693, 19.932], [7.041, 8.473, 18.786], [0.841, 1.886, 23.649], [2.718, 7.876, 16.428], [9.623, 5.461, 19.227], [2.591, 3.18, 23.275], [9.73, 10.156, 18.123], [7.84, 9.577, 23.699], [0.838, 9.578, 23.7], [5.643, 10.63, 17.669], [9.695, 7.398, 18.343], [2.724, 6.805, 19.439], [2.59, 8.431, 23.276], [4.342, 9.576, 23.698], [0.842, 4.329, 23.702], [8.658, 3.635, 19.399], [7.842, 1.886, 23.648], [2.588, 5.386, 18.012], [4.341, 1.884, 23.644], [2.592, 4.653, 21.886], [9.591, 1.932, 21.692], [6.092, 8.429, 23.272], [9.59, 8.43, 23.272], [6.695, 5.65, 17.85], [7.925, 6.146, 20.078], [5.581, 2.002, 14.445], [7.355, 6.724, 13.782], [8.838, 8.862, 19.518], [5.705, 7.887, 16.135], [0.732, 8.562, 17.283], [4.037, 4.273, 14.768], [8.411, 1.322, 14.513], [7.619, 7.452, 15.732], [2.01, 7.135, 14.723], [5.34, 5.287, 9.451], [0.251, 7.153, 15.69], [0.64, 10.058, 15.762], [5.816, 7.581, 12.688], [1.252, 3.495, 12.72], [4.849, 10.628, 13.715], [3.708, 8.872, 12.797], [8.312, 9.313, 15.798], [1.752, 8.614, 19.181], [9.965, 1.346, 11.382], [7.317, 2.82, 13.924], [0.657, 3.102, 18.421]]}, "run_times": ["melt and quench of 2 cells with the learned potential PET-MAD, 64 runs (167 atoms): 2,156 to 4,934 s each on 4 vCPUs (AMD EPYC, Intel Xeon).", "r²SCAN relaxation, 125 runs (167 atoms): 555 to 2,486 s each on 16 vCPUs (AMD EPYC, Intel Xeon).", "HSE06 single point, 4 runs (167 atoms): 668 to 1,699 s each on 16 vCPUs (AMD EPYC, Intel Xeon)."]}